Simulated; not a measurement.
{"formula": "VAl3", "space_group": "I4/mmm", "property": "relaxed structure and ground state", "method": {"name": "rVV10", "program": "VASP 6.6.1", "in_general": "The crystal is relaxed with density functional theory in VASP, a plane-wave PAW code, using rVV10, a nonlocal van der Waals functional, with spin. DFT starts from a learned potential's guess (PET-MAD or PET-OMat) where that lies near the starting structure, and from the starting structure too where the guess goes far. A few collinear magnetic orders are tried wherever a moment survives, and the relaxation keeps the starting symmetry unless such an order lowers it. All this is at 0 K, for perfectly ordered crystals, without zero-point energy, spin–orbit coupling or a Hubbard U. VASP gives the energies, forces and stresses, and our own optimiser moves the atoms and the cell, with the stress corrected for the finite cutoff."}, "values": {"volume_Å3_per_atom": 14.71, "density_g_per_cm3": 3.72, "formation_energy_eV_per_atom": -0.292, "band_gap_eV": 0.0, "magnetic_order": "none"}, "structure": {"cell": {"a": 3.763, "c": 8.31}, "sites": [["V", "2a", 0, 0, 0], ["Al", "2b", 0, 0, 0.5], ["Al", "4d", 0, 0.5, 0.25]], "relaxed_in": "rVV10", "starting_structure": "a calculated one from the Materials Project", "before_relaxation": {"space_group": "I4/mmm", "cell": {"a": 3.741, "c": 8.238}, "sites": [["V", "2a", 0, 0, 0], ["Al", "2b", 0, 0, 0.5], ["Al", "4d", 0, 0.5, 0.25]]}}, "notes_on_the_results": {"notes": ["Relaxed VAl₃: space group I4/mmm, 4 atoms in the primitive cell, 14.71 Å³ per atom, 3.72 g/cm³", "Neighbours: V has 12 Al (4 at 2.66 and 8 at 2.80 Å) [cuboctahedron]. Al1 has 4 V at 2.66 Å and 8 Al at 2.80 Å [cuboctahedron]. Al2 has 8 Al (4 at 2.66 and 4 at 2.80 Å) and 4 V at 2.80 Å [cuboctahedron]. The shortest V–V distance is 3.76 Å.", "Formation energy: −0.292 eV per atom, from bcc V (space group Im-3m) and fcc Al (space group Fm-3m).", "Magnetism: no moments. No lower state came from starting with parallel or opposed spins.", "Band gap (rVV10): none, as the valence and conduction bands overlap, by at least 0.15 eV. The density of states at the Fermi level, averaged over about 0.1 eV, is 0.21 per eV per atom."]}, "run_times": {"this_calculation": ["VASP, rVV10 single point, 11 runs (light settings): from 12 s (4 atoms, 400 k-points) to 1.7 min (8 atoms, 256 k-points, spin-polarised) on 16 vCPUs, summing to 6.0 min.", "The learned potential PET-OMat, finite-difference Hessian to precondition DFT's relaxation, 3 runs (4 atoms): 12 to 14 s each on 4 vCPUs (AMD EPYC), summing to 38 s.", "VASP, rVV10 relaxation, 3 runs (4 atoms, 3 steps): from 43 s (400 k-points) to 85 s (147 k-points) on 16 vCPUs (AMD EPYC), summing to 3.3 min.", "VASP, rVV10 single point with band energies (4 atoms, 864 k-points, bands at 792 k-points): 80 s on 16 vCPUs (AMD EPYC).", "Together these used 2.9 vCPU-hours."]}}